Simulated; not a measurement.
{"formula": "C7H12O6", "space_group": "P2_1", "property": "electric field gradients and quadrupole couplings", "method": {"name": "r²SCAN+rVV10", "program": "dft", "known_error": "In our tests on 74 crystals, 83 quadrupole couplings of various elements lay typically 10% from the measured ones, and within 25% four times in five, though small ones can be far off."}, "notes": ["The gradients are for atoms at rest. Vzz is the tensor's principal value of largest size. A coupling is the size of eQVzz/h, for the isotope's tabulated quadrupole moment Q (Stone, IAEA, INDC(NDS)-0833, 2021). A site's number counts its element's sites in the structure's order.", "Our tests had no ²H. Where water or a CH₃, NH₃ or NH₄ group turns, a measured coupling is an average, and can be far smaller.", "The remaining notes are on the crystal's structure and ground state.", "In a crystal of molecules, the gap in r²SCAN+rVV10 was typically 35 to 45% narrower than by G₀W₀ in our tests."], "caution": "Some of these results are doubtful; see the notes after them.", "structure": {"cell": {"a": 6.039, "b": 7.452, "c": 9.087, "beta": 98.45}, "sites": [["C", "2a", 0.1002, 0, 0.2246], ["C", "2a", 0.0994, 0.2322, 0.749], ["C", "2a", 0.1141, 0.7423, 0.3648], ["C", "2a", 0.1319, 0.1979, 0.2594], ["C", "2a", 0.1401, 0.4305, 0.7831], ["C", "2a", 0.2908, 0.1321, 0.6985], ["C", "2a", 0.3731, 0.2585, 0.2685], ["H", "2a", 0.0077, 0.2468, 0.0496], ["H", "2a", 0.0128, 0.0209, 0.8624], ["H", "2a", 0.0734, 0.2267, 0.3653], ["H", "2a", 0.1677, 0.9675, 0.1224], ["H", "2a", 0.2136, 0.4905, 0.6913], ["H", "2a", 0.2435, -0.0064, 0.6706], ["H", "2a", 0.3448, 0.196, 0.6017], ["H", "2a", 0.3753, 0.5638, 0.9063], ["H", "2a", 0.3807, 0.4011, 0.2971], ["H", "2a", 0.3872, 0.3082, 0.055], ["H", "2a", 0.4317, 0.1319, 0.789], ["H", "2a", 0.4796, 0.1859, 0.3564], ["O", "2a", 0.0097, 0.7958, 0.8523], ["O", "2a", 0.0293, 0.1523, 0.8774], ["O", "2a", 0.1877, 0.6309, 0.4553], ["O", "2a", 0.2247, 0.8956, 0.345], ["O", "2a", 0.2772, 0.4603, 0.9196], ["O", "2a", 0.4589, 0.2275, 0.1332]], "relaxed_in": "r²SCAN+rVV10", "starting_structure": "a measured one from the Crystallography Open Database"}, "values": {"sites": {"C1": {"Vzz_1e21_V_per_m2": 4.79, "asymmetry": 0.07}, "C2": {"Vzz_1e21_V_per_m2": 3.44, "asymmetry": 0.37}, "C3": {"Vzz_1e21_V_per_m2": -3.87, "asymmetry": 0.91}, "C4": {"Vzz_1e21_V_per_m2": 3.71, "asymmetry": 0.27}, "C5": {"Vzz_1e21_V_per_m2": 3.14, "asymmetry": 0.38}, "C6": {"Vzz_1e21_V_per_m2": 0.76, "asymmetry": 0.25}, "C7": {"Vzz_1e21_V_per_m2": 3.99, "asymmetry": 0.24}, "H1": {"Vzz_1e21_V_per_m2": 3.23, "asymmetry": 0.18, "isotope": "2H", "quadrupole_coupling_size_MHz": 0.223, "highest_NQR_line_MHz": 0.178}, "H2": {"Vzz_1e21_V_per_m2": 2.89, "asymmetry": 0.19, "isotope": "2H", "quadrupole_coupling_size_MHz": 0.2, "highest_NQR_line_MHz": 0.16}, "H3": {"Vzz_1e21_V_per_m2": 2.63, "asymmetry": 0.05, "isotope": "2H", "quadrupole_coupling_size_MHz": 0.182, "highest_NQR_line_MHz": 0.139}, "H4": {"Vzz_1e21_V_per_m2": 2.6, "asymmetry": 0.07, "isotope": "2H", "quadrupole_coupling_size_MHz": 0.18, "highest_NQR_line_MHz": 0.138}, "H5": {"Vzz_1e21_V_per_m2": 2.52, "asymmetry": 0.07, "isotope": "2H", "quadrupole_coupling_size_MHz": 0.174, "highest_NQR_line_MHz": 0.134}, "H6": {"Vzz_1e21_V_per_m2": 2.79, "asymmetry": 0.04, "isotope": "2H", "quadrupole_coupling_size_MHz": 0.193, "highest_NQR_line_MHz": 0.147}, "H7": {"Vzz_1e21_V_per_m2": 2.8, "asymmetry": 0.03, "isotope": "2H", "quadrupole_coupling_size_MHz": 0.193, "highest_NQR_line_MHz": 0.147}, "H8": {"Vzz_1e21_V_per_m2": 2.93, "asymmetry": 0.21, "isotope": "2H", "quadrupole_coupling_size_MHz": 0.202, "highest_NQR_line_MHz": 0.162}, "H9": {"Vzz_1e21_V_per_m2": 2.67, "asymmetry": 0.07, "isotope": "2H", "quadrupole_coupling_size_MHz": 0.184, "highest_NQR_line_MHz": 0.141}, "H10": {"Vzz_1e21_V_per_m2": 3.27, "asymmetry": 0.16, "isotope": "2H", "quadrupole_coupling_size_MHz": 0.226, "highest_NQR_line_MHz": 0.179}, "H11": {"Vzz_1e21_V_per_m2": 2.78, "asymmetry": 0.04, "isotope": "2H", "quadrupole_coupling_size_MHz": 0.192, "highest_NQR_line_MHz": 0.146}, "H12": {"Vzz_1e21_V_per_m2": 2.62, "asymmetry": 0.09, "isotope": "2H", "quadrupole_coupling_size_MHz": 0.181, "highest_NQR_line_MHz": 0.14}, "O1": {"Vzz_1e21_V_per_m2": -16.3, "asymmetry": 0.91, "Vzz_axis": "at 87° to the line to its nearest atom, an H", "isotope": "17O", "quadrupole_coupling_size_MHz": 10.1, "highest_NQR_line_MHz": 2.71}, "O2": {"Vzz_1e21_V_per_m2": -16.1, "asymmetry": 0.97, "Vzz_axis": "at 88° to the line to its nearest atom, an H", "isotope": "17O", "quadrupole_coupling_size_MHz": 9.94, "highest_NQR_line_MHz": 2.64}, "O3": {"Vzz_1e21_V_per_m2": -14.4, "asymmetry": 0.02, "Vzz_axis": "at 89° to its shortest bond (to C)", "isotope": "17O", "quadrupole_coupling_size_MHz": 8.93, "highest_NQR_line_MHz": 2.68}, "O4": {"Vzz_1e21_V_per_m2": 14.5, "asymmetry": 0.48, "Vzz_axis": "at 37° to its shortest bond (to C)", "isotope": "17O", "quadrupole_coupling_size_MHz": 8.99, "highest_NQR_line_MHz": 2.59}, "O5": {"Vzz_1e21_V_per_m2": 16.0, "asymmetry": 0.99, "isotope": "17O", "quadrupole_coupling_size_MHz": 9.9, "highest_NQR_line_MHz": 2.62}, "O6": {"Vzz_1e21_V_per_m2": -16.7, "asymmetry": 0.89, "Vzz_axis": "at 89° to the line to its nearest atom, an H", "isotope": "17O", "quadrupole_coupling_size_MHz": 10.3, "highest_NQR_line_MHz": 2.78}}}, "ground_state": {"method": "r²SCAN+rVV10", "program": "dft", "energy_above_hull_meV_per_atom": 201, "magnetic_order": "none"}, "notes_on_the_results": {"notes": ["By Löwdin's projections, O1's p orbital along the axis of Vzz holds 1.91 electrons, and the two across it 1.49 each on average; O2's p orbital along the axis of Vzz holds 1.91 electrons, and the two across it 1.49 each on average; O6's p orbital along the axis of Vzz holds 1.93 electrons, and the two across it 1.50 each on average. These counts move charge from anions to cations, so they compare only between sites with like neighbours, and to about 0.03 electron. In our tests such counts followed large changes of a gradient, but not always those of about 10%.", "Where the asymmetry is near 1, Vzz's sign and axis say little.", "The remaining notes are on the crystal's structure and ground state.", "Its volume ends 5% smaller than in the measured structure from which it began. The calculation leaves out thermal and zero-point expansion."]}, "run_times": {"this_property": ["r²SCAN+rVV10 single point with electric field gradients (50 atoms, 96 k-points): 20 s on 16 vCPUs (AMD EPYC).", "r²SCAN+rVV10 single point (50 atoms, 96 k-points): 32 s on 16 vCPUs (AMD EPYC).", "Together these used 14 vCPU-minutes."]}}